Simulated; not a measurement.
{"series": "Cu adatoms on Al(111), with a solute in a quarter of its top layer", "what_changes": "the solute", "about": "These values are gathered from the members' own records, and the series may have further members that aren't given here. A pair of members is compared in the methods that have both. The methods disagree on it if two put it in opposite orders, each by more than any stated margin, and it's otherwise too close to tell if one is within that margin. Signs are counted likewise. A percentage is null where the mean size is within the margin. Agreement between methods doesn't show that they're right.", "quantities": [{"quantity": "barrier for hopping, in the easiest direction, in eV", "methods_and_checks": [{"for": ["none"], "about": "Plane-wave PAW in the DFT code. Sites and paths were searched on a learned potential that was corrected to each member's first method, and were converged in every semilocal one, while any hybrid's values are single points. A barrier for hopping is the highest saddle on the lowest route that was found from the adatom's lowest site to a copy of it, less that site's energy. On flat faces, mostly of metals, r²SCAN+rVV10's barriers have a median error of 26% against 87 measurements, which misses our mark of 20%."}, {"for": ["Mg", "Si", "Ti", "Cr", "Mn", "Co", "Ni", "Cu", "Zn", "Ga", "Zr", "Mo", "Ru", "Pd", "Ag", "Sn", "Ta", "W", "Pb", "Bi"], "about": "Plane-wave PAW in the DFT code. Sites and paths were searched on a learned potential that was corrected to each member's first method, and were converged in every semilocal one, while any hybrid's values are single points. A barrier for hopping is the highest saddle on the lowest route that was found from the adatom's lowest site to a copy of it, less that site's energy. On flat faces, mostly of metals, r²SCAN+rVV10's barriers have a median error of 26% against 87 measurements, which misses our mark of 20%. No strained, capped, alloyed or partly covered metal was among them."}], "members": [{"member": "none", "r²SCAN+rVV10": 0.037, "PBEsol": 0.025, "RPBE": 0.043}, {"member": "Mg", "r²SCAN+rVV10": 0.679, "PBEsol": 0.634, "RPBE": 0.534}, {"member": "Si", "note": "Its own record lists a doubt, and the adatom is only metastable on the surface. A rearranged structure has an adsorption energy of -4.07 eV in r²SCAN+rVV10.", "r²SCAN+rVV10": 0.421, "PBEsol": 0.458, "RPBE": 0.347}, {"member": "Ti", "note": "Its own record lists a doubt, and the adatom is only metastable on the surface. A rearranged structure has an adsorption energy of -3.21 eV in r²SCAN+rVV10.", "r²SCAN+rVV10": 0.188, "PBEsol": 0.196, "RPBE": 0.171}, {"member": "Cr", "note": "Its own record lists a doubt, and the adatom is only metastable on the surface. A rearranged structure has an adsorption energy of -3.37 eV in PBEsol.", "PBEsol": 0.236, "r²SCAN+rVV10": 0.117, "RPBE": 0.119}, {"member": "Mn", "note": "Its own record lists a doubt, and the adatom is only metastable on the surface.", "PBEsol": 1.085, "r²SCAN+rVV10": 0.041, "RPBE": 0.411}, {"member": "Co", "note": "Its own record lists a doubt. In PBEsol and RPBE its slab has a lower, reconstructed top layer, from which any adsorption energy counts.", "PBEsol": 1.587, "RPBE": 1.376}, {"member": "Ni", "note": "Its own record lists a doubt, and the adatom is only metastable on the surface. In PBEsol and RPBE its slab has a lower, reconstructed top layer, from which any adsorption energy counts.", "RPBE": 1.55}, {"member": "Cu", "note": "Its own record lists a doubt.", "r²SCAN+rVV10": 0.831, "PBEsol": 0.931, "RPBE": 0.539}, {"member": "Zn", "r²SCAN+rVV10": 0.171, "PBEsol": 0.182, "RPBE": 0.148}, {"member": "Ga", "note": "Its own record lists a doubt, and the adatom is only metastable on the surface.", "r²SCAN+rVV10": 0.103, "PBEsol": 0.091, "RPBE": 0.146}, {"member": "Zr", "note": "Its own record lists a doubt, and the adatom is only metastable on the surface. A rearranged structure has an adsorption energy of -3.89 eV in r²SCAN+rVV10.", "r²SCAN+rVV10": 0.148, "PBEsol": 0.098, "RPBE": 0.09}, {"member": "Mo", "note": "Its own record lists a doubt, and the adatom is only metastable on the surface. A rearranged structure has an adsorption energy of -3.52 eV in PBEsol.", "PBEsol": 0.282, "r²SCAN+rVV10": 0.24, "RPBE": 0.234}, {"member": "Ru", "note": "Its own record lists a doubt, and the adatom is only metastable on the surface.", "r²SCAN+rVV10": 0.908, "RPBE": 0.212}, {"member": "Pd", "note": "Its own record lists a doubt, and the adatom is only metastable on the surface. A rearranged structure has an adsorption energy of -3.61 eV in r²SCAN+rVV10.", "r²SCAN+rVV10": 0.485, "PBEsol": 0.817, "RPBE": 0.415}, {"member": "Ag", "r²SCAN+rVV10": 0.274, "PBEsol": 0.212, "RPBE": 0.31}, {"member": "Sn", "note": "Its own record lists a doubt, and the adatom is only metastable on the surface. A rearranged structure has an adsorption energy of -4.34 eV in r²SCAN+rVV10.", "r²SCAN+rVV10": 0.619, "PBEsol": 0.611, "RPBE": 0.535}, {"member": "Ta", "note": "Its own record lists a doubt, and the adatom is only metastable on the surface. A rearranged structure has an adsorption energy of -3.27 eV in r²SCAN+rVV10.", "r²SCAN+rVV10": 0.274, "PBEsol": 0.29, "RPBE": 0.272}, {"member": "W", "note": "Its own record lists a doubt, and the adatom is only metastable on the surface. A rearranged structure has an adsorption energy of -3.57 eV in r²SCAN+rVV10.", "r²SCAN+rVV10": 0.383, "PBEsol": 0.433, "RPBE": 0.341}, {"member": "Pb", "note": "Its own record lists a doubt, and the adatom is only metastable on the surface. A rearranged structure has an adsorption energy of -4.28 eV in r²SCAN+rVV10.", "r²SCAN+rVV10": 0.783, "PBEsol": 0.728, "RPBE": 0.642}, {"member": "Bi", "note": "Its own record lists a doubt, and the adatom is only metastable on the surface. A rearranged structure has an adsorption energy of -4.63 eV in r²SCAN+rVV10.", "r²SCAN+rVV10": 0.38, "PBEsol": 0.646, "RPBE": 0.327}], "agreement": {"margin": 0.02, "all methods": {"on_each_member's_sign": {"agree": 20, "disagree": 0}, "on_each_pair's_order": {"agree": 135, "disagree": 42, "too_close_to_tell": 12}}, "r²SCAN+rVV10 against RPBE": {"on_each_member's_sign": {"agree": 19, "disagree": 0}, "on_each_pair's_order": {"agree": 132, "disagree": 26, "too_close_to_tell": 13}, "mean_difference": 0.0656, "mean_absolute_difference_as_percent_of_the_mean_size": 37.0, "mean_absolute_difference_in_changes_between_members_as_percent_of_their_mean_size": 89.8}, "PBEsol against RPBE": {"on_each_member's_sign": {"agree": 19, "disagree": 0}, "on_each_pair's_order": {"agree": 142, "disagree": 15, "too_close_to_tell": 14}, "mean_difference": 0.134, "mean_absolute_difference_as_percent_of_the_mean_size": 41.2, "mean_absolute_difference_in_changes_between_members_as_percent_of_their_mean_size": 67.3}}}, {"quantity": "barrier for exchange with a surface atom, in eV", "methods_and_checks": [{"for": ["none"], "about": "Plane-wave PAW in the DFT code. Sites and paths were searched on a learned potential that was corrected to each member's first method, and were converged in every semilocal one, while any hybrid's values are single points. In an exchange the adatom takes a surface atom's place, and that atom becomes the adatom. On flat faces, mostly of metals, r²SCAN+rVV10's barriers have a median error of 26% against 87 measurements, which misses our mark of 20%."}, {"for": ["Mg", "Si", "Cr", "Co", "Ni", "Cu", "Zn", "Ga", "Ge", "Mo", "Ru", "Pd", "Ag", "In", "Sn", "W", "Au", "Pb", "Bi"], "about": "Plane-wave PAW in the DFT code. Sites and paths were searched on a learned potential that was corrected to each member's first method, and were converged in every semilocal one, while any hybrid's values are single points. In an exchange the adatom takes a surface atom's place, and that atom becomes the adatom. On flat faces, mostly of metals, r²SCAN+rVV10's barriers have a median error of 26% against 87 measurements, which misses our mark of 20%. No strained, capped, alloyed or partly covered metal was among them."}], "members": [{"member": "none", "r²SCAN+rVV10": 0.555, "PBEsol": 0.469, "RPBE": 0.468}, {"member": "Mg", "r²SCAN+rVV10": 0.333, "PBEsol": 0.328, "RPBE": 0.301}, {"member": "Si", "note": "Its own record lists a doubt, and the adatom is only metastable on the surface. A rearranged structure has an adsorption energy of -4.07 eV in r²SCAN+rVV10.", "r²SCAN+rVV10": 0.153, "PBEsol": 0.116, "RPBE": 0.089}, {"member": "Cr", "note": "Its own record lists a doubt, and the adatom is only metastable on the surface. A rearranged structure has an adsorption energy of -3.37 eV in PBEsol.", "PBEsol": 0.306, "RPBE": 0.616}, {"member": "Co", "note": "Its own record lists a doubt. In PBEsol and RPBE its slab has a lower, reconstructed top layer, from which any adsorption energy counts.", "PBEsol": 1.463, "RPBE": 1.363}, {"member": "Ni", "note": "Its own record lists a doubt, and the adatom is only metastable on the surface. In PBEsol and RPBE its slab has a lower, reconstructed top layer, from which any adsorption energy counts.", "PBEsol": 1.246}, {"member": "Cu", "note": "Its own record lists a doubt.", "r²SCAN+rVV10": 0.326, "PBEsol": 0.314, "RPBE": 0.339}, {"member": "Zn", "r²SCAN+rVV10": 0.1, "PBEsol": 0.015, "RPBE": 0.182}, {"member": "Ga", "note": "Its own record lists a doubt, and the adatom is only metastable on the surface.", "r²SCAN+rVV10": 0.196, "PBEsol": 0.152, "RPBE": 0.176}, {"member": "Ge", "note": "Its own record lists a doubt, and the adatom is only metastable on the surface. A rearranged structure has an adsorption energy of -4.26 eV in r²SCAN+rVV10.", "r²SCAN+rVV10": 0.113, "PBEsol": 0.095, "RPBE": 0.131}, {"member": "Mo", "note": "Its own record lists a doubt, and the adatom is only metastable on the surface. A rearranged structure has an adsorption energy of -3.52 eV in PBEsol.", "PBEsol": 0.169, "r²SCAN+rVV10": 0.39, "RPBE": 0.319}, {"member": "Ru", "note": "Its own record lists a doubt, and the adatom is only metastable on the surface.", "r²SCAN+rVV10": 0.412, "PBEsol": 0.089, "RPBE": 0.0}, {"member": "Pd", "note": "Its own record lists a doubt, and the adatom is only metastable on the surface. A rearranged structure has an adsorption energy of -3.61 eV in r²SCAN+rVV10.", "r²SCAN+rVV10": 0.37, "RPBE": 0.213}, {"member": "Ag", "r²SCAN+rVV10": 0.489, "PBEsol": 0.514, "RPBE": 0.448}, {"member": "In", "note": "Its own record lists a doubt, and the adatom is only metastable on the surface. A rearranged structure has an adsorption energy of -4.08 eV in r²SCAN+rVV10.", "r²SCAN+rVV10": 0.392, "PBEsol": 0.368, "RPBE": 0.337}, {"member": "Sn", "note": "Its own record lists a doubt, and the adatom is only metastable on the surface. A rearranged structure has an adsorption energy of -4.34 eV in r²SCAN+rVV10.", "r²SCAN+rVV10": 0.397, "PBEsol": 0.407, "RPBE": 0.373}, {"member": "W", "note": "Its own record lists a doubt, and the adatom is only metastable on the surface. A rearranged structure has an adsorption energy of -3.57 eV in r²SCAN+rVV10.", "r²SCAN+rVV10": 0.248, "PBEsol": 0.11, "RPBE": 0.195}, {"member": "Au", "r²SCAN+rVV10": 0.172, "PBEsol": 0.165, "RPBE": 0.187}, {"member": "Pb", "note": "Its own record lists a doubt, and the adatom is only metastable on the surface. A rearranged structure has an adsorption energy of -4.28 eV in r²SCAN+rVV10.", "r²SCAN+rVV10": 0.5, "PBEsol": 0.537, "RPBE": 0.457}, {"member": "Bi", "note": "Its own record lists a doubt, and the adatom is only metastable on the surface. A rearranged structure has an adsorption energy of -4.63 eV in r²SCAN+rVV10.", "r²SCAN+rVV10": 0.09, "RPBE": 0.034}], "agreement": {"margin": 0.02, "all methods": {"on_each_member's_sign": {"agree": 17, "disagree": 0, "too_close_to_tell": 2}, "on_each_pair's_order": {"agree": 118, "disagree": 28, "too_close_to_tell": 21}}, "PBEsol against RPBE": {"on_each_member's_sign": {"agree": 15, "disagree": 0, "too_close_to_tell": 2}, "on_each_pair's_order": {"agree": 106, "disagree": 10, "too_close_to_tell": 20}, "mean_difference": -0.0214, "mean_absolute_difference_as_percent_of_the_mean_size": 21.3, "mean_absolute_difference_in_changes_between_members_as_percent_of_their_mean_size": 39.1}, "r²SCAN+rVV10 against RPBE": {"on_each_member's_sign": {"agree": 16, "disagree": 0, "too_close_to_tell": 1}, "on_each_pair's_order": {"agree": 98, "disagree": 15, "too_close_to_tell": 23}, "mean_difference": 0.0581, "mean_absolute_difference_as_percent_of_the_mean_size": 29.3, "mean_absolute_difference_in_changes_between_members_as_percent_of_their_mean_size": 56.6}}}, {"quantity": "adsorption energy, in eV", "methods_and_checks": ["Plane-wave PAW in the DFT code. Sites and paths were searched on a learned potential that was corrected to each member's first method, and were converged in every semilocal one, while any hybrid's values are single points. An adsorption energy is from the clean slab and the free atom, and is negative where the atom binds. Against 26 measured adsorption energies of metal atoms, nearly all on metals, r²SCAN+rVV10's median error is 26% (0.53 eV; always guessing the measured median gives 15%), and it binds too strongly in 21. That misses our mark of 10%."], "members": [{"member": "none", "r²SCAN+rVV10": -3.078, "PBEsol": -3.156, "RPBE": -2.446}, {"member": "Mg", "r²SCAN+rVV10": -3.275, "PBEsol": -3.311, "RPBE": -2.534}, {"member": "Si", "note": "Its own record lists a doubt, and the adatom is only metastable on the surface. A rearranged structure has an adsorption energy of -4.07 eV in r²SCAN+rVV10.", "r²SCAN+rVV10": -3.417, "PBEsol": -3.537, "RPBE": -2.7}, {"member": "Ti", "note": "Its own record lists a doubt, and the adatom is only metastable on the surface. A rearranged structure has an adsorption energy of -3.21 eV in r²SCAN+rVV10.", "r²SCAN+rVV10": -3.052, "PBEsol": -3.115, "RPBE": -2.38}, {"member": "Cr", "note": "Its own record lists a doubt, and the adatom is only metastable on the surface. A rearranged structure has an adsorption energy of -3.37 eV in PBEsol.", "PBEsol": -3.133, "r²SCAN+rVV10": -2.976, "RPBE": -2.349}, {"member": "Mn", "note": "Its own record lists a doubt, and the adatom is only metastable on the surface.", "PBEsol": -3.976, "r²SCAN+rVV10": -2.882, "RPBE": -2.636}, {"member": "Co", "note": "Its own record lists a doubt. In PBEsol and RPBE its slab has a lower, reconstructed top layer, from which any adsorption energy counts.", "PBEsol": -4.532, "RPBE": -3.561}, {"member": "Ni", "note": "Its own record lists a doubt, and the adatom is only metastable on the surface. In PBEsol and RPBE its slab has a lower, reconstructed top layer, from which any adsorption energy counts.", "PBEsol": -4.676, "RPBE": -3.609}, {"member": "Cu", "note": "Its own record lists a doubt.", "r²SCAN+rVV10": -3.725, "PBEsol": -3.886, "RPBE": -2.778}, {"member": "Zn", "r²SCAN+rVV10": -3.102, "PBEsol": -3.193, "RPBE": -2.44}, {"member": "Ga", "note": "Its own record lists a doubt, and the adatom is only metastable on the surface.", "r²SCAN+rVV10": -3.1, "PBEsol": -3.162, "RPBE": -2.458}, {"member": "Ge", "note": "Its own record lists a doubt, and the adatom is only metastable on the surface. A rearranged structure has an adsorption energy of -4.26 eV in r²SCAN+rVV10.", "r²SCAN+rVV10": -3.087, "PBEsol": -3.161, "RPBE": -2.46}, {"member": "Zr", "note": "Its own record lists a doubt, and the adatom is only metastable on the surface. A rearranged structure has an adsorption energy of -3.89 eV in r²SCAN+rVV10.", "r²SCAN+rVV10": -3.044, "PBEsol": -3.071, "RPBE": -2.338}, {"member": "Mo", "note": "Its own record lists a doubt, and the adatom is only metastable on the surface. A rearranged structure has an adsorption energy of -3.52 eV in PBEsol.", "PBEsol": -3.195, "r²SCAN+rVV10": -3.065, "RPBE": -2.437}, {"member": "Ru", "note": "Its own record lists a doubt, and the adatom is only metastable on the surface.", "r²SCAN+rVV10": -3.709, "RPBE": -2.384}, {"member": "Pd", "note": "Its own record lists a doubt, and the adatom is only metastable on the surface. A rearranged structure has an adsorption energy of -3.61 eV in r²SCAN+rVV10.", "r²SCAN+rVV10": -3.293, "PBEsol": -3.725, "RPBE": -2.624}, {"member": "Ag", "r²SCAN+rVV10": -3.008, "PBEsol": -3.046, "RPBE": -2.351}, {"member": "In", "note": "Its own record lists a doubt, and the adatom is only metastable on the surface. A rearranged structure has an adsorption energy of -4.08 eV in r²SCAN+rVV10.", "r²SCAN+rVV10": -3.382, "PBEsol": -3.387, "RPBE": -2.635}, {"member": "Sn", "note": "Its own record lists a doubt, and the adatom is only metastable on the surface. A rearranged structure has an adsorption energy of -4.34 eV in r²SCAN+rVV10.", "r²SCAN+rVV10": -3.347, "PBEsol": -3.348, "RPBE": -2.588}, {"member": "Ta", "note": "Its own record lists a doubt, and the adatom is only metastable on the surface. A rearranged structure has an adsorption energy of -3.27 eV in r²SCAN+rVV10.", "r²SCAN+rVV10": -3.084, "PBEsol": -3.171, "RPBE": -2.448}, {"member": "W", "note": "Its own record lists a doubt, and the adatom is only metastable on the surface. A rearranged structure has an adsorption energy of -3.57 eV in r²SCAN+rVV10.", "r²SCAN+rVV10": -3.212, "PBEsol": -3.351, "RPBE": -2.553}, {"member": "Ir", "note": "Its own record lists a doubt, and the adatom is only metastable on the surface. A rearranged structure has an adsorption energy of -5.55 eV in r²SCAN+rVV10. In r²SCAN+rVV10 and PBEsol its slab has a lower, reconstructed top layer, from which any adsorption energy counts.", "r²SCAN+rVV10": -4.303, "PBEsol": -4.398}, {"member": "Pt", "note": "Its own record lists a doubt, and the adatom is only metastable on the surface. A rearranged structure has an adsorption energy of -4.68 eV in r²SCAN+rVV10. In PBEsol its slab has a lower, reconstructed top layer, from which any adsorption energy counts.", "r²SCAN+rVV10": -3.828}, {"member": "Au", "r²SCAN+rVV10": -2.971, "PBEsol": -3.044, "RPBE": -2.359}, {"member": "Pb", "note": "Its own record lists a doubt, and the adatom is only metastable on the surface. A rearranged structure has an adsorption energy of -4.28 eV in r²SCAN+rVV10.", "r²SCAN+rVV10": -3.367, "PBEsol": -3.377, "RPBE": -2.575}, {"member": "Bi", "note": "Its own record lists a doubt, and the adatom is only metastable on the surface. A rearranged structure has an adsorption energy of -4.63 eV in r²SCAN+rVV10.", "r²SCAN+rVV10": -3.417, "PBEsol": -3.379, "RPBE": -2.605}], "agreement": {"margin": 0.02, "all methods": {"on_each_member's_sign": {"agree": 25, "disagree": 0}, "on_each_pair's_order": {"agree": 220, "disagree": 47, "too_close_to_tell": 28}}, "PBEsol against r²SCAN+rVV10": {"on_each_member's_sign": {"agree": 22, "disagree": 0}, "on_each_pair's_order": {"agree": 177, "disagree": 30, "too_close_to_tell": 24}, "mean_difference": -0.133, "mean_absolute_difference_as_percent_of_the_mean_size": 4.2, "mean_absolute_difference_in_changes_between_members_as_percent_of_their_mean_size": 57.0}, "RPBE against r²SCAN+rVV10": {"on_each_member's_sign": {"agree": 22, "disagree": 0}, "on_each_pair's_order": {"agree": 164, "disagree": 35, "too_close_to_tell": 32}, "mean_difference": 0.705, "mean_absolute_difference_as_percent_of_the_mean_size": 22.0, "mean_absolute_difference_in_changes_between_members_as_percent_of_their_mean_size": 67.2}}}, {"quantity": "barrier for hopping, in any other direction, in eV", "methods_and_checks": ["Plane-wave PAW in the DFT code. Sites and paths were searched on a learned potential that was corrected to each member's first method, and were converged in every semilocal one, while any hybrid's values are single points. A barrier for hopping is the highest saddle on the lowest route that was found from the adatom's lowest site to a copy of it, less that site's energy. On flat faces, mostly of metals, r²SCAN+rVV10's barriers have a median error of 26% against 87 measurements, which misses our mark of 20%. No strained, capped, alloyed or partly covered metal was among them."], "members": [{"member": "Co", "note": "Its own record lists a doubt. In PBEsol and RPBE its slab has a lower, reconstructed top layer, from which any adsorption energy counts.", "PBEsol": 1.872, "RPBE": 1.608}, {"member": "Ni", "note": "Its own record lists a doubt, and the adatom is only metastable on the surface. In PBEsol and RPBE its slab has a lower, reconstructed top layer, from which any adsorption energy counts.", "RPBE": 1.55}]}]}